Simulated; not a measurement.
{"formula": "MgPdAu6", "space_group": "Fmmm", "property": "optical response and colour of a metal", "method": {"name": "r²SCAN", "program": "dft", "known_error": "In our tests on 21 metals, its reflectance near 633 nm missed the measured one by 4 percentage points in the median, but by 19 to 28 in copper, TiN and AuAl₂, and in an earlier test by 38 in VN."}, "notes": ["The spectrum is that of independent particles, without local fields or spin–orbit coupling. The free electrons' damping isn't calculated, but taken as 0.1 eV. The transitions between bands are smeared by 0.1 eV, and their lifetimes, which would smooth peaks and dips, are left out.", "A reflectance is a flat surface's at normal incidence, and the colour is that of its mirror reflection in daylight. They and ε are means over polarisations. The film is free-standing and has that mean ε, and the sunlight is AM1.5G. The sphere is far smaller than the wavelength, and a value for a range is a mean over photon energy.", "r²SCAN puts the filled d bands of Au too high, so any transitions from them begin too low, in a true metal by some tenths of an eV.", "The lowest plasmon is taken as the first energy at which ε₁ rises through zero with an ε₂ under 2, or under 5 if that zero is sharp."], "caution": "The crystal's structure or ground state is in some doubt; see the notes after the results.", "values": {"unscreened_plasma_energy_of_free_electrons_eV": 7.2, "least_unscreened_plasma_energy_over_polarisations_eV": 6.71, "polarisation_of_plasmon_and_onset": "along a", "lowest_plasmon_eV": null, "interband_onset_eV": null, "reflectance_percent": {"450 nm": 48, "550 nm": 54, "633 nm": 64, "650 nm": 67}, "permittivity_at_633_nm": {"ε1": -7.9, "ε2": 8.6}, "interband_ε2": {"0.5 eV": 80, "0.75 eV": 27, "1 eV": 11, "1.25 eV": 7.4, "1.5 eV": 6.4, "2 eV": 8.0, "3 eV": 9.7, "5 eV": 4.9}, "plasmonic_quality_−ε1/ε2_at_633_nm": 0.92, "colour_CIELAB": {"L*": 79, "a*": 5, "b*": 7, "C*": 9}, "sunlight_absorbed_by_an_opaque_piece_percent": 27, "daylight_through_a_10_nm_film_percent": 41, "width_of_hyperbolic_range_eV": 0.0, "absorption_of_a_small_sphere_in_water_um2_per_um3": {"400 to 700 nm": 26, "700 to 1350 nm": 3.3}, "mean_interband_ε2_from_800_to_2500_nm": 21}, "structure": {"cell": {"a": 5.768, "b": 8.113, "c": 11.663}, "sites": [["Mg", "4a", 0, 0, 0], ["Pd", "4b", 0, 0, 0.5], ["Au", "8i", 0, 0, 0.2518], ["Au", "16j", 0.25, 0.25, 0.1219]], "relaxed_in": "r²SCAN", "starting_structure": "a calculated one from the Alexandria database"}, "ground_state": {"method": "r²SCAN", "program": "dft", "energy_above_hull_meV_per_atom": 19, "magnetic_order": "none"}, "notes_on_the_results": {"notes": ["The free electrons' plasma energy is 7.20 eV (7.7 along a, 7.1 along b and 6.7 along c). The plasmon is given for light polarised along a, where the crystal conducts best. That polarisation's ε₁ first rises through zero at 6.03 eV, but with an ε₂ of 4.3 that is too damped to count as a plasmon. With such a loss a zero counts only if its width is under a fifth of its energy, and this one's width is more than that energy. That polarisation has no plasmon up to 24 eV.", "Up to 8 eV, the mean ε₂ of the transitions between bands has a local peak of 9.7 at 2.9 eV. For light polarised along a, the ε₂ of the transitions between bands is already over 1 at 0.3 eV, the lowest energy that is looked at, so no onset is given.", "At 633 nm, by axis, ε is −8.6 + 7.2i along a, −5.9 + 8.8i along b and −9.1 + 9.8i along c. Depending on the polarisation, it reflects 68% along a, 58% along b and 66% along c, a contrast of 10 points.", "The absorption of a small sphere of it in water has no strong, clear peak between 0.5 and 5 eV, but rises to 81 μm² per μm³ by 5 eV. The sphere's plasmon needs ε₁ near −3.5 and a small ε₂.", "From 5.61 eV to 6.03 eV, ε₁ is negative for one polarisation and positive for another, and that is the widest of several such stretches. But to count as hyperbolic it has to be larger in size than ε₂ in both, and no such range is 0.05 eV wide. Within that stretch it comes nearest at 5.79 eV, where ε is −0.19 + 4.5i along a, 0.18 + 4.1i along b and −0.04 + 4.3i along c.", "The remaining notes are on the crystal's structure and ground state.", "Another structure of this formula, one built by analogy with a form of MgPtAu₆, in space group I4/mmm, lies 13 meV per atom below the crystal."]}, "run_times": {"this_property": ["r²SCAN single point with independent-particle optics (8 atoms, 432 k-points, 216-point k-mesh for the optics, 119 bands, k·p interpolation between the k-points): 1.7 min on 4 vCPUs (AMD EPYC)."]}}